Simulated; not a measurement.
{"formula": "ThN", "space_group": "Fm-3m", "property": "relaxed structure and ground state", "method": {"name": "revPBE", "program": "dft", "in_general": "The crystal is relaxed with density functional theory in a plane-wave PAW code, using revPBE, a GGA functional, with spin. DFT starts from a learned potential's guess (PET-MAD or PET-OMat) where that lies near the starting structure, and from the starting structure too where the guess goes far. A few collinear magnetic orders are tried wherever a moment survives, and the relaxation keeps the starting symmetry unless such an order lowers it. All this is at 0 K, for perfectly ordered crystals, without zero-point energy, spin–orbit coupling, a Hubbard U or long-range dispersion forces."}, "notes": ["Thorium has no stable isotope, so this crystal is radioactive."], "values": {"volume_Å3_per_atom": 17.48, "density_g_per_cm3": 11.68, "formation_energy_eV_per_atom": -1.409, "band_gap_eV": 0.0, "magnetic_order": "none"}, "structure": {"cell": {"a": 5.191}, "sites": [["Th", "4a", 0, 0, 0], ["N", "4b", 0.5, 0.5, 0.5]], "relaxed_in": "revPBE", "starting_structure": "a measured one from the Crystallography Open Database", "before_relaxation": {"space_group": "Fm-3m", "cell": {"a": 5.15}, "sites": [["Th", "4a", 0, 0, 0], ["N", "4b", 0.5, 0.5, 0.5]]}}, "measured": ["Measured at an unlisted temperature: a = 5.150 Å (Holleck and Smailos, Journal of Nuclear Materials 91, 237, 1980; COD 1538279). The relaxed volume is 2.4% larger."], "notes_on_the_results": {"notes": ["Relaxed ThN: space group Fm-3m, 2 atoms in the primitive cell, 17.48 Å³ per atom, 11.68 g/cm³", "Neighbours: Th has 6 N at 2.60 Å and 12 Th at 3.67 Å [ThN₆ octahedron]. N has 6 Th at 2.60 Å.", "Formation energy: −1.409 eV per atom, from fcc Th (space group Fm-3m) and N₂ molecules.", "Magnetism: no moments. No lower state came from starting with parallel spins.", "Band gap (revPBE): none, so it is a metal. The density of states at the Fermi level, averaged over about 0.1 eV, is 0.54 per eV per atom."]}, "run_times": {"this_calculation": ["revPBE single point, 4 runs (2 atoms): from 3 s (7×7×7 k-mesh, spin-polarised) to 3 s (12×12×12 k-mesh, spin-polarised, light settings) on 4 vCPUs (AMD EPYC), summing to 12 s.", "revPBE relaxation, 2 runs (2 atoms, 4 steps): 4 s (14×14×14 k-mesh) and 6 s (18×18×18 k-mesh) on 4 vCPUs (AMD EPYC).", "revPBE single point with band energies (2 atoms, 11×11×11 k-mesh, bands at 199 k-points): 4 s on 4 vCPUs (AMD EPYC).", "Together these used 1.7 vCPU-minutes."]}}